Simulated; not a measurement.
{"formula": "Ca2Bi", "space_group": "I4/mmm", "property": "surface energy and band edges", "of": {"face": "(1 1 0)", "termination": "half a plane of Ca, with CaBi at 1.70 Å beneath it as cut"}, "method": {"name": "r²SCAN+rVV10 on a slab, with HSE06 for the band edges that are marked so", "program": "dft", "known_error": "In our tests on ten faces, ionisation energies were on average 0.4 eV off in HSE06 and 0.8 in r²SCAN, and up to 1.1 and 1.7 too low (MgO), and seven faces' affinities 0.3 and 0.4 eV off on average, and up to 0.9 and 1.2; the surface energy is untested."}, "notes": ["The cut leaves half of one plane on each side, and a face that ends in a whole plane can have very different values.", "The cut breaks 13.9 Ca–Bi (3.33 to 3.46 Å) bonds per nm², besides 13.9 Ca–Ca (3.40 to 3.80 Å) contacts, for the two new faces together.", "The slab is bare and stoichiometric. A learned potential (PET-OMat) chose its cut and starting positions, from which r²SCAN+rVV10 relaxed it, with its middle held. A reconstruction may have been missed.", "The remaining notes are on the crystal's structure and ground state.", "Without spin–orbit coupling, the gap in r²SCAN+rVV10 of a compound of Pb, Bi or Po can be far wider than the real one, as it is in PbTe and Bi₂Te₃."], "structure": {"cell": {"a": 4.811, "c": 16.891}, "sites": [["Ca", "4c", 0, 0.5, 0], ["Ca", "4e", 0, 0, 0.1741], ["Bi", "4e", 0, 0, 0.3635]], "relaxed_in": "r²SCAN+rVV10", "starting_structure": "a calculated one from the Materials Project", "slab": {"atoms": 42, "thickness_A": 23.8, "surface_cell": {"a": 6.8, "b": 9.1, "gamma": 111.9}}}, "values": {"surface_energy_J_per_m2": 0.69, "ionisation_energy_eV": 2.37, "electron_affinity_eV": 2.24, "ionisation_energy_hse06_eV": 2.49, "electron_affinity_hse06_eV": 2.03, "tensile_surface_stress_averaged_over_directions_N_per_m": 0.2, "outer_atoms_move_out_from_slab_middle_A": {"Ca": -0.14}}, "ground_state": {"method": "r²SCAN+rVV10", "program": "dft", "energy_above_hull_meV_per_atom": 0, "magnetic_order": "none"}, "notes_on_the_results": {"notes": ["The values leave out spin–orbit coupling, which takes the crystal's gap from 0.13 to 0.12 eV, and can move both band edges."]}, "run_times": {"this_property": ["The learned potential PET-OMat, first guess at the structure, which DFT may not use (6 atoms): 11 s on 4 vCPUs (AMD EPYC).", "The learned potential PET-OMat, screening and relaxations of candidate slabs, 3 runs (at most 128 atoms): from 37 s (1 face) to 2.2 min (12 faces) on 16 vCPUs (AMD EPYC), summing to 3.5 min.", "r²SCAN+rVV10 relaxation in a fixed cell, 8 runs (cell with vacuum): from 9 s (12 atoms, 25 k-points, 4 steps) to 74 s (60 atoms, 10 k-points, 4 steps) on 16 vCPUs (AMD EPYC), summing to 6.1 min.", "r²SCAN+rVV10 single point, 8 runs: from 11 s (6 atoms, 250 k-points) to 32 s (18 atoms, 36 k-points, cell with vacuum) on 4 vCPUs (AMD EPYC), summing to 2.7 min.", "r²SCAN+rVV10 single point, 9 runs (cell with vacuum): from 19 s (36 atoms, 4 k-points) to 69 s (60 atoms, 12 k-points) on 16 vCPUs (AMD EPYC), summing to 6.5 min.", "r²SCAN+rVV10 single point with band energies, 4 runs (cell with vacuum): from 16 s (18 atoms, 36 k-points, bands at 17 k-points) to 2.4 min (42 atoms, 25 k-points, bands at 15 k-points) on 16 vCPUs (AMD EPYC), summing to 6.3 min.", "r²SCAN+rVV10 single point with band energies, 2 runs (6 atoms, bands at 1 k-point): 8 s (72 k-points) and 9 s (147 k-points) on 4 vCPUs (AMD EPYC).", "HSE06 single point with band energies, 2 runs (6 atoms, 72 k-points): 21 s (bands at 3 k-points) and 26 s (bands at 2 k-points) on 16 vCPUs (AMD EPYC).", "HSE06 single point, 4 runs (cell with vacuum): from 1.9 min (12 atoms, 16 k-points) to 61 min (36 atoms, 4 k-points) on 16 vCPUs (AMD EPYC), summing to 1.9 h.", "Together these used 37 vCPU-hours.", "These runs were for 4 cuts of its faces together."]}}